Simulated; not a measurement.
{"formula": "WS2", "space_group": "P-6m2", "property": "phonon spectrum", "method": {"name": "harmonic phonons by finite displacements in r²SCAN+rVV10", "program": "Our DFT code for the forces and phonopy 4.13 for the interpolation, with our own scripts for the force constants and sums", "known_error": "In our tests of r²SCAN, 11 of 136 crystals with a measured structure had an imaginary mode, and in 7 crystals whose lowest mode was at 20i to 73i cm⁻¹, VASP's lay within 9 cm⁻¹ of it."}, "notes": ["The force constants are from frozen waves at 8 distinct wavevectors, on a superlattice that is at least 10 Å across.", "The LO–TO splitting is from Born charges and ε∞ found by perturbation theory in our DFT code with r²SCAN.", "The zone's boundary is listed only where a wave doubles the cell.", "The dispersion's lines are in the reciprocal axes of the conventional cell, and run from Γ up to the wave that doubles the primitive cell. A point with * is interpolated, which is least sure for the lowest branches, and can make a real mode imaginary. At ζ = 0 the longitudinal modes have their shift for that direction.", "A negative frequency is an imaginary one.", "The values leave out spin–orbit coupling.", "The remaining notes are on the crystal's structure and ground state.", "The gap in r²SCAN+rVV10 is typically 20 to 30% too narrow, by our tests."], "caution": "Some of these results are doubtful; see the notes after them.", "structure": {"cell": {"a": 3.169, "c": 19.319}, "sites": [["W", "1a", 0, 0, 0], ["W", "2h", "1/3", "2/3", 0.3233], ["S", "2g", 0, 0, 0.2424], ["S", "2g", 0, 0, 0.4042], ["S", "2h", "1/3", "2/3", 0.0809]], "relaxed_in": "r²SCAN+rVV10", "starting_structure": "a calculated one from the Alexandria database"}, "values": {"has_imaginary_modes": true, "most_imaginary_frequency_cm-1": -10, "most_imaginary_at": "A", "highest_frequency_cm-1": 442, "optical_frequencies_at_gamma_cm-1": [4, 4, 22, 22, 33, 38, 296, 296, 297, 297, 298, 298, 356, 356, 356, 356, 356, 356, 422, 422, 426, 438, 441, 442], "frequencies_at_zone_boundary_cm-1": {"A": [-10, -10, 12, 12, 19, 21, 21, 22, 41, 296, 296, 296, 296, 298, 298, 356, 356, 356, 356, 356, 356, 421, 424, 425, 440, 440, 442], "L": [132, 132, 133, 145, 146, 149, 177, 178, 178, 324, 324, 326, 342, 343, 344, 346, 347, 352, 374, 375, 376, 376, 377, 377, 408, 410, 410], "M": [132, 132, 133, 144, 147, 148, 177, 177, 178, 323, 325, 326, 343, 343, 344, 344, 350, 350, 374, 375, 376, 376, 376, 377, 408, 410, 410]}, "dispersion_cm-1": {"(ζ, 0, 0)": {"ζ = 0": [0, 0, 0, 4, 4, 22, 22, 33, 38, 296, 296, 297, 297, 297, 297, 356, 356, 356, 356, 356, 356, 422, 422, 426, 438, 441, 442], "ζ = 1/4*": [79, 83, 84, 101, 101, 103, 143, 143, 144, 310, 312, 312, 339, 340, 340, 350, 350, 351, 358, 358, 359, 395, 398, 398, 415, 415, 419], "ζ = 1/2": [132, 132, 133, 144, 147, 148, 177, 177, 178, 323, 325, 326, 343, 343, 344, 344, 350, 350, 374, 375, 376, 376, 376, 377, 408, 410, 410]}, "(ζ, ζ, 0)": {"ζ = 0": [0, 0, 0, 4, 4, 22, 22, 33, 38, 296, 296, 297, 297, 297, 297, 356, 356, 356, 356, 356, 356, 422, 422, 426, 438, 441, 442], "ζ = 1/3": [144, 145, 145, 152, 153, 154, 186, 186, 187, 334, 338, 339, 355, 356, 357, 358, 358, 358, 360, 361, 362, 365, 366, 367, 394, 397, 397], "ζ = 1/2": [132, 132, 133, 144, 147, 148, 177, 177, 178, 323, 325, 326, 343, 343, 344, 344, 350, 350, 374, 375, 376, 376, 376, 377, 408, 410, 410]}, "(0, 0, ζ)": {"ζ = 0": [0, 0, 0, 4, 4, 22, 22, 33, 38, 296, 296, 297, 297, 297, 297, 356, 356, 356, 356, 356, 356, 422, 422, 426, 438, 441, 442], "ζ = 1/4*": [-8, -8, 10, 10, 10, 21, 21, 28, 40, 296, 296, 296, 296, 298, 298, 356, 356, 356, 356, 356, 356, 421, 423, 426, 439, 441, 442], "ζ = 1/2": [-10, -10, 12, 12, 19, 21, 21, 22, 41, 296, 296, 296, 296, 298, 298, 356, 356, 356, 356, 356, 356, 421, 424, 425, 440, 440, 442]}}, "density_of_states": {"bin_width_cm-1": 25, "percent_of_modes": [0, 1, 2, 3, 5, 13, 6, 3, 0, 0, 0, 1, 7, 15, 27, 4, 12, 1], "percent_imaginary": "<0.1"}, "mean_frequency_cm-1": null, "zero_point_energy_meV_per_atom": null, "vibrational_entropy_J_per_K_mol_atoms": null, "isochoric_heat_capacity_J_per_K_mol_atoms": null}, "measured": ["Measured on WS2 (P63/mmc): highest zone-centre phonon 438 cm⁻¹ (at 300 K, by infrared reflectance, on a pressed pellet).", "Measured on WS2 (P63/mmc): highest zone-centre phonon 438.3 cm⁻¹ (powder, 300 K, infrared reflectance)."], "ground_state": {"method": "r²SCAN+rVV10", "program": "our DFT code", "energy_above_hull_meV_per_atom": 8, "magnetic_order": "none"}, "notes_on_the_results": {"notes": ["There are imaginary modes at 1 of the 8 wavevectors that were calculated. The lowest calculated mode is 10i cm⁻¹ at A. It has 74% of its kinetic energy on W and 26% on S, and moves the atoms mostly perpendicular to c. So the crystal would probably distort at 0 K, unless zero-point motion prevents it. Heat can make such a structure stable, which harmonic phonons can't show.", "The optical frequencies at Γ are without the shift of the longitudinal modes, which takes none above the highest.", "The sums over the modes don't count as values, since they need every mode to be real. With every imaginary mode taken as a real one of the same size, the sums over the zone give a mean frequency of 284 cm⁻¹, a zero-point energy of 52.9 meV per atom, and at 298 K an entropy of 22.3 and a heat capacity of 21.0 J/(K·mol of atoms). The lowest gap in the spectrum runs from 187 to 296 cm⁻¹.", "The remaining notes are on the crystal's structure and ground state.", "The crystal lies 8 meV per atom above another structure of this formula, a measured one (COD 9012191) in space group P6_3/mmc."]}, "run_times": {"this_property": ["Our DFT code, r²SCAN+rVV10 single point (9 atoms, 216 k-points): 21 s on 4 vCPUs (AMD EPYC).", "Our DFT code, r²SCAN+rVV10 single point, 56 runs: from 9 s (9 atoms, 216 k-points) to 79 s (54 atoms, 36 k-points) on 16 vCPUs, summing to 31 min.", "Our DFT code, r²SCAN DFPT permittivity and Born charges with their ground state (9 atoms, 162 k-points, further k-points of its own for the field's response): 20 s on 16 vCPUs (AMD EPYC).", "phonopy, phonon spectrum and thermal properties from given force constants (9 atoms): 2 s on 4 vCPUs (Intel Xeon).", "phonopy, phonon density of states from given force constants (9 atoms): 2 s on 4 vCPUs (Intel Xeon).", "phonopy, phonon dispersion from given force constants (9 atoms): 2 s on 4 vCPUs (Intel Xeon).", "Together these used 8.5 vCPU-hours."]}}